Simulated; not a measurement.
{"formula": "Sr2SnIrO6", "space_group": "P2_1/c", "property": "band gap", "method": {"name": "HSE06, without phonons or spin–orbit coupling", "program": "The DFT code (and the DFT code for the ground state's spin–orbit coupling)", "known_error": "In our one test on a magnet of a 4d or 5d metal HSE06's gap was about 2 eV wider than the measured one, and in 44 magnetic insulators of 3d metals it missed by 0.7 eV on average."}, "notes": ["Whether the gap is direct is judged in the zone of the magnetic cell, which is twice as large as the crystal's primitive cell and folds its bands.", "Spin–orbit coupling, which is left out, may change this gap.", "An atomic sphere holds only a third to three quarters of a 4d or 5d ion's spin.", "The remaining notes are on the crystal's structure and ground state.", "The magnetic orders were compared without spin–orbit coupling, which is strong on Ir, and can change which is lowest.", "r²SCAN can choose the wrong magnetic order, or give one to a crystal that really has none."], "caution": "Some of these results are doubtful; see the notes after them.", "values": {"band_gap_eV": 1.57, "gap_type": "indirect", "least_direct_gap_eV": 1.66, "band_gap_with_spin_orbit_eV": null, "sizes_of_the_largest_moments_within_atomic_spheres_μB": {"Ir": 0.51}}, "structure": {"cell": {"a": 5.648, "b": 5.691, "c": 9.754, "beta": 125.1}, "sites": [["Sr", "4e", 0.2568, 0.0312, 0.7506], ["Sn", "2a", 0, 0, 0], ["Ir", "2d", 0.5, 0, 0.5], ["O", "4e", 0.1877, 0.016, 0.2542], ["O", "4e", 0.2493, 0.7089, 0.033], ["O", "4e", 0.3231, 0.2111, 0.036]], "relaxed_in": "r²SCAN", "starting_structure": "a calculated one from the Alexandria database"}, "ground_state": {"method": "r²SCAN", "program": "The DFT code, and the DFT code for spin–orbit coupling, in r²SCAN's locally collinear form", "energy_above_hull_meV_per_atom": 56, "band_gap_eV": 0.3, "band_gap_with_spin_orbit_eV": 0.36, "magnetic_order": "antiferromagnetic"}, "notes_on_the_results": {"notes": ["HSE06 can hold up moments and open a false gap in a compound of a 4d or 5d metal that is really a metal, as many ruthenates and molybdates are.", "HSE06 with spin–orbit coupling isn't set up here for magnets. The change that the coupling makes in r²SCAN would leave a gap of 1.61 eV, but what it does to this partly filled shell there needn't hold in HSE06.", "The remaining notes are on the crystal's structure and ground state.", "Spin–orbit coupling takes the ground state's largest spin moment from 0.45 to 0.22 μB.", "The two runs' gaps are 0.36 eV with the coupling and 0.32 eV without it. The gap with the coupling is given as it stands, so its difference from the ground state's own gap includes the change of PAW data. The DFT code warned that the run with the coupling may be on a saddle point, so there may be a lower state.", "With spin–orbit coupling, Ir's spin density can point many ways within each atom, and r²SCAN has no unique form for that. The run with it takes the locally collinear form, which follows the spin's direction at each point. The gap and Ir's spin can depend strongly on that choice, and on the code. The projected form, which is the DFT code's default and takes only the spin along one axis, tends to give narrower gaps, and the multicollinear form wider ones. None is known to be the most accurate."]}, "run_times": {"this_property": ["HSE06 single point with band energies (40 atoms, 18 k-points, bands at 6 k-points, spin-polarised): 84 s on 32 vCPUs (AMD EPYC)."]}}